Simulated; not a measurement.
{"material": "amorphous Ga₀.₈Si₀.₂O₁.₆ on GaN", "family": "amorphous insulators on GaN and silicon carbide", "design": {"channel": "GaN", "host": "Ga", "guest": "Si", "share": 0.2, "nitrogen": 0}, "what": "one periodic stack of amorphous Ga₀.₈Si₀.₂O₁.₆ and GaN(0001), with two interfaces", "formula": "Ga160H18N120O89Si10", "method": "Quenched from the melt with the learned potential PET-MAD, and partly relaxed in r²SCAN with the channel's inner planes held. The barriers use this stack's line-up, HSE06 edges for the channel, and dielectric-dependent PBE0 edges for the vibrating glass. The channel is two mirrored halves, whose backs are capped with hydrogen and face each other across a gap.", "check_against_measurements": {"summary": "Barriers for holes were compared with 18 photoemission values from three groups, mostly of simple oxides on GaN. A change of insulator within one group's values was 0.63 eV off, against 1.03 eV for predicting no change, but among the metal oxides alone it was hardly better than predicting no change. Barriers for electrons failed the same check (1.6 eV off, no better than no change), and oxynitrides, the interface's own dipole and the other properties are unchecked.", "properties": {"barrier for holes": {"bar": "missed, with an error in a change of 0.63 eV, where 0.5 was allowed and predicting no change gives 1.03", "least_change_taken_as_resolved": "0.65 eV"}}, "failed": {"barrier for electrons": "an error in a change of 1.63 eV, against a bar of 0.50 and 1.60 for predicting no change"}}, "known_limit": "Against 12 measured cases on GaN and SiC, ten of this method's conduction edges were within about 0.8 eV, as often high as low. MgO's was about 3 eV too low, and that of an oxide of Al and Ti 1.5 eV too high. So a change in the barrier for electrons between insulators was no better than predicting none.", "caveats": ["By our own rule, a cell is partly crystallised if its cations' strongest Bragg peak is over half a perfect crystal's. Glassy ones have 0.15 to 0.4 of it, and some lie between.", "The hybrid's gaps of these glasses can miss those of real films by about 2 eV either way. Silica's is 9.9 eV against a measured 8.9 (Afanas'ev and Stesmans, 2000), and MgO's barriers on GaN are 2.3 eV for holes and 0.1 for electrons, against a measured 1.2 and 2.8 (Supardan and colleagues, 2019)."], "against_photoemission": "This very pair wasn't compared. In the check's Ga₂O₃ on GaN, the insulator's conduction edge over the channel's valence edge is 0.38 eV below one group's measured value, and the barrier for holes is within 0.1 eV of one group's measured value. This design may miss by another amount.", "quench_ps": 13.8, "partly_crystallised": false, "strongest_bragg_peak_of_the_cations": 0.271, "barriers_ev": {"electrons": 1.937, "holes": 0.551}, "r2scan_gap_at_one_k_point_ev": 1.351, "largest_force_left_ev_angstrom": 0.254, "structure_from_learned_potential": {"lattice_angstrom": [[9.567, 5.524, 0.0], [-9.567, 5.524, 0.0], [0.0, 0.0, 47.931]], "sites_fractional": [["Ga", 0.998, 0.4911, 0.5884], ["Ga", 0.1697, 0.8352, 0.5853], ["Ga", 0.9968, 0.9978, 0.5853], ["Ga", 0.1723, 0.3316, 0.5863], ["Ga", 0.3294, 0.6583, 0.5853], ["Ga", 0.3332, 0.16, 0.5839], ["Ga", 0.5079, 0.4997, 0.5827], ["Ga", 0.666, 0.8315, 0.5844], ["Ga", 0.4982, 0.9926, 0.5851], ["Ga", 0.6673, 0.3292, 0.5845], ["Ga", 0.8354, 0.665, 0.5826], ["Ga", 0.8343, 0.1642, 0.5856], ["N", 0.1624, 0.6617, 0.5739], ["N", 0.3355, 0.9965, 0.571], ["N", 0.1654, 0.1628, 0.5725], ["N", 0.3371, 0.4971, 0.5716], ["N", 0.496, 0.8255, 0.5717], ["N", 0.5008, 0.3278, 0.5708], ["N", 0.6701, 0.6686, 0.5708], ["N", 0.8324, 0.9987, 0.5717], ["N", 0.6657, 0.1608, 0.5725], ["N", 0.8369, 0.4965, 0.5719], ["N", 0.0024, 0.8343, 0.5716], ["N", 0.0037, 0.3301, 0.5728], ["Ga", 0.1654, 0.6655, 0.5321], ["Ga", 0.3337, 0.9995, 0.5308], ["Ga", 0.1662, 0.1665, 0.5314], ["Ga", 0.3334, 0.4996, 0.531], ["Ga", 0.4992, 0.8322, 0.5311], ["Ga", 0.5002, 0.3323, 0.5306], ["Ga", 0.667, 0.6674, 0.5304], ["Ga", 0.8334, 0.0002, 0.5311], ["Ga", 0.6664, 0.1656, 0.5314], ["Ga", 0.8346, 0.4992, 0.5312], ["Ga", 0.0008, 0.8342, 0.531], ["Ga", 0.0007, 0.3333, 0.5318], ["N", 0.0, 0.5, 0.5178], ["N", 0.1667, 0.8333, 0.5178], ["N", 0.0, 0.0, 0.5178], ["N", 0.1667, 0.3333, 0.5178], ["N", 0.3333, 0.6667, 0.5178], ["N", 0.3333, 0.1667, 0.5178], ["N", 0.5, 0.5, 0.5178], ["N", 0.6667, 0.8333, 0.5178], ["N", 0.5, 0.0, 0.5178], ["N", 0.6667, 0.3333, 0.5178], ["N", 0.8333, 0.6667, 0.5178], ["N", 0.8333, 0.1667, 0.5178], ["Ga", 0.0, 0.5, 0.477], ["Ga", 0.1667, 0.8333, 0.477], ["Ga", 0.0, 0.0, 0.477], ["Ga", 0.1667, 0.3333, 0.477], ["Ga", 0.3333, 0.6667, 0.477], ["Ga", 0.3333, 0.1667, 0.477], ["Ga", 0.5, 0.5, 0.477], ["Ga", 0.6667, 0.8333, 0.477], ["Ga", 0.5, 0.0, 0.477], ["Ga", 0.6667, 0.3333, 0.477], ["Ga", 0.8333, 0.6667, 0.477], ["Ga", 0.8333, 0.1667, 0.477], ["N", 0.1667, 0.6667, 0.4636], ["N", 0.3333, 1.0, 0.4636], ["N", 0.1667, 0.1667, 0.4636], ["N", 0.3333, 0.5, 0.4636], ["N", 0.5, 0.8333, 0.4636], ["N", 0.5, 0.3333, 0.4636], ["N", 0.6667, 0.6667, 0.4636], ["N", 0.8333, 1.0, 0.4636], ["N", 0.6667, 0.1667, 0.4636], ["N", 0.8333, 0.5, 0.4636], ["N", 0.0, 0.8333, 0.4636], ["N", 1.0, 0.3333, 0.4636], ["Ga", 0.1667, 0.6667, 0.4228], ["Ga", 0.3333, 1.0, 0.4228], ["Ga", 0.1667, 0.1667, 0.4228], ["Ga", 0.3333, 0.5, 0.4228], ["Ga", 0.5, 0.8333, 0.4228], ["Ga", 0.5, 0.3333, 0.4228], ["Ga", 0.6667, 0.6667, 0.4228], ["Ga", 0.8333, 1.0, 0.4228], ["Ga", 0.6667, 0.1667, 0.4228], ["Ga", 0.8333, 0.5, 0.4228], ["Ga", 0.0, 0.8333, 0.4228], ["Ga", 1.0, 0.3333, 0.4228], ["N", 0.0, 0.5, 0.4095], ["N", 0.1667, 0.8333, 0.4095], ["N", 0.0, 0.0, 0.4095], ["N", 0.1667, 0.3333, 0.4095], ["N", 0.3333, 0.6667, 0.4095], ["N", 0.3333, 0.1667, 0.4095], ["N", 0.5, 0.5, 0.4095], ["N", 0.6667, 0.8333, 0.4095], ["N", 0.5, 0.0, 0.4095], ["N", 0.6667, 0.3333, 0.4095], ["N", 0.8333, 0.6667, 0.4095], ["N", 0.8333, 0.1667, 0.4095], ["Ga", 0.0, 0.5, 0.3686], ["Ga", 0.1667, 0.8333, 0.3686], ["Ga", 0.0, 0.0, 0.3686], ["Ga", 0.1667, 0.3333, 0.3686], ["Ga", 0.3333, 0.6667, 0.3686], ["Ga", 0.3333, 0.1667, 0.3686], ["Ga", 0.5, 0.5, 0.3686], ["Ga", 0.6667, 0.8333, 0.3686], ["Ga", 0.5, 0.0, 0.3686], ["Ga", 0.6667, 0.3333, 0.3686], ["Ga", 0.8333, 0.6667, 0.3686], ["Ga", 0.8333, 0.1667, 0.3686], ["N", 0.1667, 0.6667, 0.3553], ["N", 0.3333, 1.0, 0.3553], ["N", 0.1667, 0.1667, 0.3553], ["N", 0.3333, 0.5, 0.3553], ["N", 0.5, 0.8333, 0.3553], ["N", 0.5, 0.3333, 0.3553], ["N", 0.6667, 0.6667, 0.3553], ["N", 0.8333, 1.0, 0.3553], ["N", 0.6667, 0.1667, 0.3553], ["N", 0.8333, 0.5, 0.3553], ["N", 0.0, 0.8333, 0.3553], ["N", 1.0, 0.3333, 0.3553], ["H", 0.3333, 1.0, 0.334], ["H", 0.1667, 0.1667, 0.334], ["H", 0.3333, 0.5, 0.334], ["H", 0.5, 0.8333, 0.334], ["H", 0.6667, 0.6667, 0.334], ["H", 0.6667, 0.1667, 0.334], ["H", 0.8333, 0.5, 0.334], ["H", 0.0, 0.8333, 0.334], ["H", 1.0, 0.3333, 0.334], ["Ga", 0.0035, 0.4988, 0.9984], ["Ga", 0.1637, 0.8329, 0.9998], ["Ga", 0.0011, 0.0003, 0.9983], ["Ga", 0.1607, 0.3289, 0.0001], ["Ga", 0.3339, 0.6713, 0.9999], ["Ga", 0.3292, 0.1644, 0.0019], ["Ga", 0.4997, 0.4997, 0.0022], ["Ga", 0.6675, 0.8291, 0.0013], ["Ga", 0.5014, 0.9992, 0.002], ["Ga", 0.6619, 0.331, 0.001], ["Ga", 0.8338, 0.6681, 0.0005], ["Ga", 0.8325, 0.1722, 0.0019], ["N", 0.1656, 0.667, 0.013], ["N", 0.3328, 0.9974, 0.0132], ["N", 0.1643, 0.1664, 0.0142], ["N", 0.3311, 0.501, 0.0118], ["N", 0.5025, 0.8329, 0.0138], ["N", 0.4972, 0.3323, 0.0142], ["N", 0.6659, 0.6648, 0.015], ["N", 0.8324, 0.0011, 0.0118], ["N", 0.6618, 0.1666, 0.0154], ["N", 0.8343, 0.4978, 0.0113], ["N", 0.9991, 0.8328, 0.0137], ["N", 0.9999, 0.3362, 0.0146], ["Ga", 0.1661, 0.6667, 0.0539], ["Ga", 0.333, 0.9993, 0.0543], ["Ga", 0.1657, 0.1665, 0.0543], ["Ga", 0.3324, 0.5, 0.0538], ["Ga", 0.5004, 0.8331, 0.0546], ["Ga", 0.4998, 0.3329, 0.0548], ["Ga", 0.667, 0.6666, 0.0551], ["Ga", 0.8341, 0.0003, 0.0537], ["Ga", 0.6661, 0.1668, 0.0552], ["Ga", 0.8342, 0.4998, 0.0535], ["Ga", 0.0002, 0.8337, 0.0541], ["Ga", 0.0004, 0.3345, 0.0546], ["N", 0.0, 0.5, 0.0675], ["N", 0.1667, 0.8333, 0.0675], ["N", 0.0, 0.0, 0.0675], ["N", 0.1667, 0.3333, 0.0675], ["N", 0.3333, 0.6667, 0.0675], ["N", 0.3333, 0.1667, 0.0675], ["N", 0.5, 0.5, 0.0675], ["N", 0.6667, 0.8333, 0.0675], ["N", 0.5, 0.0, 0.0675], ["N", 0.6667, 0.3333, 0.0675], ["N", 0.8333, 0.6667, 0.0675], ["N", 0.8333, 0.1667, 0.0675], ["Ga", 0.0, 0.5, 0.1084], ["Ga", 0.1667, 0.8333, 0.1084], ["Ga", 0.0, 0.0, 0.1084], ["Ga", 0.1667, 0.3333, 0.1084], ["Ga", 0.3333, 0.6667, 0.1084], ["Ga", 0.3333, 0.1667, 0.1084], ["Ga", 0.5, 0.5, 0.1084], ["Ga", 0.6667, 0.8333, 0.1084], ["Ga", 0.5, 0.0, 0.1084], ["Ga", 0.6667, 0.3333, 0.1084], ["Ga", 0.8333, 0.6667, 0.1084], ["Ga", 0.8333, 0.1667, 0.1084], ["N", 0.1667, 0.6667, 0.1217], ["N", 0.3333, 1.0, 0.1217], ["N", 0.1667, 0.1667, 0.1217], ["N", 0.3333, 0.5, 0.1217], ["N", 0.5, 0.8333, 0.1217], ["N", 0.5, 0.3333, 0.1217], ["N", 0.6667, 0.6667, 0.1217], ["N", 0.8333, 1.0, 0.1217], ["N", 0.6667, 0.1667, 0.1217], ["N", 0.8333, 0.5, 0.1217], ["N", 0.0, 0.8333, 0.1217], ["N", 1.0, 0.3333, 0.1217], ["Ga", 0.1667, 0.6667, 0.1626], ["Ga", 0.3333, 1.0, 0.1626], ["Ga", 0.1667, 0.1667, 0.1626], ["Ga", 0.3333, 0.5, 0.1626], ["Ga", 0.5, 0.8333, 0.1626], ["Ga", 0.5, 0.3333, 0.1626], ["Ga", 0.6667, 0.6667, 0.1626], ["Ga", 0.8333, 1.0, 0.1626], ["Ga", 0.6667, 0.1667, 0.1626], ["Ga", 0.8333, 0.5, 0.1626], ["Ga", 0.0, 0.8333, 0.1626], ["Ga", 1.0, 0.3333, 0.1626], ["N", 0.0, 0.5, 0.1759], ["N", 0.1667, 0.8333, 0.1759], ["N", 0.0, 0.0, 0.1759], ["N", 0.1667, 0.3333, 0.1759], ["N", 0.3333, 0.6667, 0.1759], ["N", 0.3333, 0.1667, 0.1759], ["N", 0.5, 0.5, 0.1759], ["N", 0.6667, 0.8333, 0.1759], ["N", 0.5, 0.0, 0.1759], ["N", 0.6667, 0.3333, 0.1759], ["N", 0.8333, 0.6667, 0.1759], ["N", 0.8333, 0.1667, 0.1759], ["Ga", 0.0, 0.5, 0.2167], ["Ga", 0.1667, 0.8333, 0.2167], ["Ga", 0.0, 0.0, 0.2167], ["Ga", 0.1667, 0.3333, 0.2167], ["Ga", 0.3333, 0.6667, 0.2167], ["Ga", 0.3333, 0.1667, 0.2167], ["Ga", 0.5, 0.5, 0.2167], ["Ga", 0.6667, 0.8333, 0.2167], ["Ga", 0.5, 0.0, 0.2167], ["Ga", 0.6667, 0.3333, 0.2167], ["Ga", 0.8333, 0.6667, 0.2167], ["Ga", 0.8333, 0.1667, 0.2167], ["N", 0.1667, 0.6667, 0.2301], ["N", 0.3333, 1.0, 0.2301], ["N", 0.1667, 0.1667, 0.2301], ["N", 0.3333, 0.5, 0.2301], ["N", 0.5, 0.8333, 0.2301], ["N", 0.5, 0.3333, 0.2301], ["N", 0.6667, 0.6667, 0.2301], ["N", 0.8333, 1.0, 0.2301], ["N", 0.6667, 0.1667, 0.2301], ["N", 0.8333, 0.5, 0.2301], ["N", 0.0, 0.8333, 0.2301], ["N", 1.0, 0.3333, 0.2301], ["H", 0.3333, 1.0, 0.2514], ["H", 0.1667, 0.1667, 0.2514], ["H", 0.3333, 0.5, 0.2514], ["H", 0.5, 0.8333, 0.2514], ["H", 0.6667, 0.6667, 0.2514], ["H", 0.6667, 0.1667, 0.2514], ["H", 0.8333, 0.5, 0.2514], ["H", 0.0, 0.8333, 0.2514], ["H", 1.0, 0.3333, 0.2514], ["O", 0.3076, 0.3781, 0.7823], ["Ga", 0.9618, 0.8633, 0.8529], ["O", 0.7334, 0.2147, 0.6757], ["O", 0.4409, 0.9992, 0.8211], ["O", 0.7672, 0.8058, 0.8682], ["Si", 0.088, 0.4033, 0.9415], ["Si", 0.6665, 0.3832, 0.7376], ["O", 0.8383, 0.6694, 0.621], ["Ga", 0.3428, 0.9988, 0.644], ["O", 0.2984, 0.8469, 0.6708], ["O", 0.6572, 0.6308, 0.917], ["Ga", 0.1579, 0.055, 0.7184], ["Si", 0.8193, 0.906, 0.7029], ["Ga", 0.5444, 0.5345, 0.7363], ["O", 0.4665, 0.1374, 0.6665], ["O", 0.5383, 0.8474, 0.8536], ["O", 0.3631, 0.2048, 0.8571], ["Ga", 0.1334, 0.2701, 0.7642], ["Ga", 0.3006, 0.7166, 0.7634], ["Ga", 0.6955, 0.5048, 0.6394], ["O", 0.2276, 0.7389, 0.9051], ["Ga", 0.4791, 0.8034, 0.639], ["Ga", 0.3714, 0.3303, 0.6356], ["O", 0.3214, 0.6434, 0.6245], ["O", 0.5556, 0.0144, 0.9628], ["O", 0.3778, 0.4502, 0.7186], ["O", 0.5266, 0.4963, 0.9629], ["O", 0.9563, 0.6923, 0.8686], ["O", 0.1187, 0.5555, 0.677], ["O", 0.0052, 0.1043, 0.7818], ["O", 0.2708, 0.865, 0.7684], ["Ga", 0.074, 0.9754, 0.7855], ["O", 0.5434, 0.6582, 0.7619], ["O", 0.2246, 0.1713, 0.75], ["O", 0.1709, 0.2838, 0.8832], ["O", 0.9958, 0.3266, 0.8437], ["O", 0.7461, 0.2015, 0.8128], ["O", 0.1702, 0.9116, 0.8513], ["O", 0.6889, 0.8986, 0.7866], ["Ga", 0.1215, 0.7234, 0.6831], ["Ga", 0.4987, 0.3767, 0.8399], ["Si", 0.6188, 0.8351, 0.7571], ["Ga", 0.1936, 0.7062, 0.9421], ["O", 0.812, 0.0024, 0.6781], ["O", 0.2478, 0.09, 0.7999], ["O", 0.9573, 0.9717, 0.6243], ["O", 0.3363, 0.1593, 0.6224], ["Ga", 0.4031, 0.7425, 0.8831], ["O", 0.46, 0.9509, 0.6229], ["O", 0.8268, 0.1201, 0.8856], ["Ga", 0.7193, 0.9465, 0.8649], ["Ga", 0.5785, 0.1596, 0.8007], ["O", 0.5375, 0.8581, 0.9082], ["O", 0.089, 0.3756, 0.7376], ["Ga", 0.4594, 0.3163, 0.945], ["O", 0.2166, 0.4047, 0.6789], ["O", 0.3517, 0.7311, 0.9624], ["O", 0.4508, 0.4003, 0.6689], ["O", 0.6324, 0.775, 0.962], ["Ga", 0.4071, 0.8188, 0.8262], ["O", 0.8283, 0.157, 0.6246], ["O", 0.1031, 0.6151, 0.7621], ["O", 0.1673, 0.8754, 0.623], ["Ga", 0.9894, 0.8294, 0.6365], ["O", 0.0639, 0.5254, 0.9592], ["O", 0.5084, 0.7734, 0.6741], ["Ga", 0.9963, 0.183, 0.8614], ["Ga", 0.9753, 0.4323, 0.7585], ["O", 0.6076, 0.284, 0.9615], ["O", 0.6988, 0.3484, 0.6225], ["O", 0.3953, 0.3301, 0.912], ["O", 0.0043, 0.6614, 0.7146], ["Ga", 0.1629, 0.0021, 0.9449], ["O", 0.4892, 0.5287, 0.8285], ["O", 0.5365, 0.483, 0.6202], ["Ga", 0.4224, 0.5527, 0.7966], ["O", 0.7101, 0.5414, 0.7249], ["O", 0.9934, 0.3536, 0.7902], ["O", 0.7108, 0.8827, 0.7293], ["O", 0.5096, 0.2786, 0.8102], ["O", 0.2167, 0.3537, 0.6245], ["O", 0.1662, 0.8392, 0.9608], ["O", 0.6797, 0.1781, 0.9188], ["Ga", 0.8446, 0.6451, 0.6954], ["O", 0.9928, 0.837, 0.7614], ["O", 0.2149, 0.0169, 0.9097], ["Si", 0.6669, 0.1776, 0.9517], ["Ga", 0.3112, 0.4327, 0.9011], ["Ga", 0.4044, 0.9927, 0.7433], ["Ga", 0.0973, 0.774, 0.7462], ["Ga", 0.1498, 0.7636, 0.8722], ["O", 0.813, 0.2314, 0.9674], ["O", 0.6544, 0.85, 0.6227], ["O", 0.114, 0.3092, 0.9635], ["O", 0.518, 0.0168, 0.7097], ["O", 0.8029, 0.6663, 0.9634], ["O", 0.9986, 0.4453, 0.6273], ["O", 0.5437, 0.3886, 0.7575], ["Si", 0.8246, 0.2537, 0.9001], ["Ga", 0.8118, 0.9952, 0.6413], ["O", 0.2346, 0.9397, 0.7216], ["O", 0.04, 0.0414, 0.8682], ["O", 0.0136, 0.9928, 0.9614], ["O", 0.8411, 0.0494, 0.8375], ["O", 0.4894, 0.8642, 0.7536], ["Si", 0.5813, 0.1632, 0.6894], ["Ga", 0.3131, 0.056, 0.832], ["O", 0.7632, 0.7508, 0.6909], ["O", 0.8206, 0.3736, 0.8831], ["O", 0.2742, 0.721, 0.8544], ["O", 0.4958, 0.1438, 0.766], ["Ga", 0.8302, 0.5041, 0.8589], ["Ga", 0.6276, 0.6312, 0.8793], ["Ga", 0.3827, 0.2409, 0.7763], ["O", 0.5881, 0.2719, 0.7131], ["O", 0.2411, 0.1864, 0.6915], ["Ga", 0.1755, 0.4858, 0.6455], ["O", 0.2325, 0.5025, 0.9252], ["O", 0.9618, 0.3211, 0.9201], ["O", 0.302, 0.6826, 0.7219], ["Ga", 0.4213, 0.8308, 0.6968], ["O", 0.0075, 0.789, 0.6713], ["O", 0.7943, 0.3777, 0.7513], ["Ga", 0.5207, 0.8417, 0.9445], ["Ga", 0.2213, 0.1433, 0.8848], ["Si", 0.9027, 0.3365, 0.8186], ["O", 0.9414, 0.886, 0.8153], ["Si", 0.3251, 0.3519, 0.6907], ["Ga", 0.8168, 0.3074, 0.6439], ["O", 0.6523, 0.4892, 0.8634], ["Ga", 0.1893, 0.5015, 0.7083], ["Si", 0.6632, 0.6469, 0.9493], ["O", 0.3222, 0.1622, 0.9634], ["O", 0.7822, 0.5004, 0.6701], ["Ga", 0.8531, 0.9884, 0.8038], ["O", 0.8795, 0.4688, 0.8253], ["O", 0.3617, 0.6831, 0.7984], ["O", 0.4394, 0.5918, 0.8829], ["O", 0.9734, 0.9836, 0.7156]]}, "structure_after_r2scan": {"lattice_angstrom": [[9.567, 5.524, 0.0], [-9.567, 5.524, 0.0], [0.0, 0.0, 47.931]], "sites_fractional": [["Ga", 0.9965, 0.4914, 0.5879], ["Ga", 0.167, 0.8349, 0.5861], ["Ga", 0.9944, 0.9968, 0.5857], ["Ga", 0.1699, 0.3322, 0.5873], ["Ga", 0.3285, 0.6598, 0.5856], ["Ga", 0.3312, 0.1608, 0.585], ["Ga", 0.5046, 0.4979, 0.5827], ["Ga", 0.6621, 0.8303, 0.5848], ["Ga", 0.4959, 0.9932, 0.5858], ["Ga", 0.6657, 0.3303, 0.5851], ["Ga", 0.832, 0.6637, 0.5831], ["Ga", 0.8326, 0.1633, 0.5859], ["N", 0.1611, 0.6625, 0.5738], ["N", 0.3329, 0.997, 0.5716], ["N", 0.1634, 0.1633, 0.5731], ["N", 0.3345, 0.4972, 0.5719], ["N", 0.494, 0.8269, 0.5718], ["N", 0.4987, 0.3261, 0.5708], ["N", 0.6672, 0.6679, 0.5709], ["N", 0.8297, 0.9973, 0.5718], ["N", 0.6643, 0.1615, 0.5729], ["N", 0.8351, 0.4966, 0.5718], ["N", 0.9997, 0.8333, 0.5718], ["N", 0.0018, 0.3292, 0.5728], ["Ga", 0.1652, 0.6659, 0.5322], ["Ga", 0.3335, 0.9998, 0.5313], ["Ga", 0.1661, 0.1667, 0.5319], ["Ga", 0.333, 0.4996, 0.5313], ["Ga", 0.4989, 0.8325, 0.5313], ["Ga", 0.5, 0.3317, 0.5308], ["Ga", 0.6668, 0.6675, 0.5306], ["Ga", 0.8331, 0.0, 0.5313], ["Ga", 0.6661, 0.1658, 0.5318], ["Ga", 0.8343, 0.4993, 0.5313], ["Ga", 0.0005, 0.834, 0.5313], ["Ga", 0.0007, 0.333, 0.5319], ["N", 0.0, 0.5, 0.5178], ["N", 0.1667, 0.8333, 0.5178], ["N", 0.0, 0.0, 0.5178], ["N", 0.1667, 0.3333, 0.5178], ["N", 0.3333, 0.6667, 0.5178], ["N", 0.3333, 0.1667, 0.5178], ["N", 0.5, 0.5, 0.5178], ["N", 0.6667, 0.8333, 0.5178], ["N", 0.5, 0.0, 0.5178], ["N", 0.6667, 0.3333, 0.5178], ["N", 0.8333, 0.6667, 0.5178], ["N", 0.8333, 0.1667, 0.5178], ["Ga", 0.0, 0.5, 0.477], ["Ga", 0.1667, 0.8333, 0.477], ["Ga", 0.0, 0.0, 0.477], ["Ga", 0.1667, 0.3333, 0.477], ["Ga", 0.3333, 0.6667, 0.477], ["Ga", 0.3333, 0.1667, 0.477], ["Ga", 0.5, 0.5, 0.477], ["Ga", 0.6667, 0.8333, 0.477], ["Ga", 0.5, 0.0, 0.477], ["Ga", 0.6667, 0.3333, 0.477], ["Ga", 0.8333, 0.6667, 0.477], ["Ga", 0.8333, 0.1667, 0.477], ["N", 0.1667, 0.6667, 0.4636], ["N", 0.3333, 1.0, 0.4636], ["N", 0.1667, 0.1667, 0.4636], ["N", 0.3333, 0.5, 0.4636], ["N", 0.5, 0.8333, 0.4636], ["N", 0.5, 0.3333, 0.4636], ["N", 0.6667, 0.6667, 0.4636], ["N", 0.8333, 1.0, 0.4636], ["N", 0.6667, 0.1667, 0.4636], ["N", 0.8333, 0.5, 0.4636], ["N", 0.0, 0.8333, 0.4636], ["N", 1.0, 0.3333, 0.4636], ["Ga", 0.1667, 0.6667, 0.4228], ["Ga", 0.3333, 1.0, 0.4228], ["Ga", 0.1667, 0.1667, 0.4228], ["Ga", 0.3333, 0.5, 0.4228], ["Ga", 0.5, 0.8333, 0.4228], ["Ga", 0.5, 0.3333, 0.4228], ["Ga", 0.6667, 0.6667, 0.4228], ["Ga", 0.8333, 1.0, 0.4228], ["Ga", 0.6667, 0.1667, 0.4228], ["Ga", 0.8333, 0.5, 0.4228], ["Ga", 0.0, 0.8333, 0.4228], ["Ga", 1.0, 0.3333, 0.4228], ["N", 0.0, 0.5, 0.4095], ["N", 0.1667, 0.8333, 0.4095], ["N", 0.0, 0.0, 0.4095], ["N", 0.1667, 0.3333, 0.4095], ["N", 0.3333, 0.6667, 0.4095], ["N", 0.3333, 0.1667, 0.4095], ["N", 0.5, 0.5, 0.4095], ["N", 0.6667, 0.8333, 0.4095], ["N", 0.5, 0.0, 0.4095], ["N", 0.6667, 0.3333, 0.4095], ["N", 0.8333, 0.6667, 0.4095], ["N", 0.8333, 0.1667, 0.4095], ["Ga", 0.0, 0.5, 0.3686], ["Ga", 0.1667, 0.8333, 0.3686], ["Ga", 0.0, 0.0, 0.3686], ["Ga", 0.1667, 0.3333, 0.3686], ["Ga", 0.3333, 0.6667, 0.3686], ["Ga", 0.3333, 0.1667, 0.3686], ["Ga", 0.5, 0.5, 0.3686], ["Ga", 0.6667, 0.8333, 0.3686], ["Ga", 0.5, 0.0, 0.3686], ["Ga", 0.6667, 0.3333, 0.3686], ["Ga", 0.8333, 0.6667, 0.3686], ["Ga", 0.8333, 0.1667, 0.3686], ["N", 0.1667, 0.6667, 0.3553], ["N", 0.3333, 1.0, 0.3553], ["N", 0.1667, 0.1667, 0.3553], ["N", 0.3333, 0.5, 0.3553], ["N", 0.5, 0.8333, 0.3553], ["N", 0.5, 0.3333, 0.3553], ["N", 0.6667, 0.6667, 0.3553], ["N", 0.8333, 1.0, 0.3553], ["N", 0.6667, 0.1667, 0.3553], ["N", 0.8333, 0.5, 0.3553], ["N", 0.0, 0.8333, 0.3553], ["N", 1.0, 0.3333, 0.3553], ["H", 0.3333, 1.0, 0.334], ["H", 0.1667, 0.1667, 0.334], ["H", 0.3333, 0.5, 0.334], ["H", 0.5, 0.8333, 0.334], ["H", 0.6667, 0.6667, 0.334], ["H", 0.6667, 0.1667, 0.334], ["H", 0.8333, 0.5, 0.334], ["H", 0.0, 0.8333, 0.334], ["H", 1.0, 0.3333, 0.334], ["Ga", 0.008, 0.5041, 0.9979], ["Ga", 0.1664, 0.8372, 0.9987], ["Ga", 0.0039, 0.0039, 0.9977], ["Ga", 0.1636, 0.3331, 0.9997], ["Ga", 0.3371, 0.6764, 0.9986], ["Ga", 0.3319, 0.169, 0.0011], ["Ga", 0.5023, 0.5041, 0.0023], ["Ga", 0.6696, 0.8335, 0.0012], ["Ga", 0.5041, 0.0033, 0.0009], ["Ga", 0.6642, 0.3349, 0.0012], ["Ga", 0.8361, 0.6717, 0.0003], ["Ga", 0.8349, 0.176, 0.0015], ["N", 0.1696, 0.6723, 0.0126], ["N", 0.3356, 0.0018, 0.0126], ["N", 0.1669, 0.1703, 0.0139], ["N", 0.3336, 0.506, 0.0117], ["N", 0.5044, 0.8374, 0.0135], ["N", 0.4993, 0.3362, 0.0143], ["N", 0.6686, 0.6693, 0.0151], ["N", 0.8353, 0.005, 0.0117], ["N", 0.6639, 0.1695, 0.0152], ["N", 0.8374, 0.5016, 0.0113], ["N", 0.0021, 0.8364, 0.0134], ["N", 0.0024, 0.3401, 0.0143], ["Ga", 0.1668, 0.6675, 0.0535], ["Ga", 0.3333, 0.9997, 0.0538], ["Ga", 0.166, 0.1669, 0.0541], ["Ga", 0.3326, 0.5008, 0.0535], ["Ga", 0.5004, 0.8336, 0.0543], ["Ga", 0.4997, 0.3332, 0.0547], ["Ga", 0.6673, 0.6672, 0.055], ["Ga", 0.8345, 0.0008, 0.0535], ["Ga", 0.666, 0.1667, 0.055], ["Ga", 0.8348, 0.5004, 0.0534], ["Ga", 0.0007, 0.8342, 0.0538], ["Ga", 0.0007, 0.335, 0.0543], ["N", 0.0, 0.5, 0.0675], ["N", 0.1667, 0.8333, 0.0675], ["N", 0.0, 0.0, 0.0675], ["N", 0.1667, 0.3333, 0.0675], ["N", 0.3333, 0.6667, 0.0675], ["N", 0.3333, 0.1667, 0.0675], ["N", 0.5, 0.5, 0.0675], ["N", 0.6667, 0.8333, 0.0675], ["N", 0.5, 0.0, 0.0675], ["N", 0.6667, 0.3333, 0.0675], ["N", 0.8333, 0.6667, 0.0675], ["N", 0.8333, 0.1667, 0.0675], ["Ga", 0.0, 0.5, 0.1084], ["Ga", 0.1667, 0.8333, 0.1084], ["Ga", 0.0, 0.0, 0.1084], ["Ga", 0.1667, 0.3333, 0.1084], ["Ga", 0.3333, 0.6667, 0.1084], ["Ga", 0.3333, 0.1667, 0.1084], ["Ga", 0.5, 0.5, 0.1084], ["Ga", 0.6667, 0.8333, 0.1084], ["Ga", 0.5, 0.0, 0.1084], ["Ga", 0.6667, 0.3333, 0.1084], ["Ga", 0.8333, 0.6667, 0.1084], ["Ga", 0.8333, 0.1667, 0.1084], ["N", 0.1667, 0.6667, 0.1217], ["N", 0.3333, 1.0, 0.1217], ["N", 0.1667, 0.1667, 0.1217], ["N", 0.3333, 0.5, 0.1217], ["N", 0.5, 0.8333, 0.1217], ["N", 0.5, 0.3333, 0.1217], ["N", 0.6667, 0.6667, 0.1217], ["N", 0.8333, 1.0, 0.1217], ["N", 0.6667, 0.1667, 0.1217], ["N", 0.8333, 0.5, 0.1217], ["N", 0.0, 0.8333, 0.1217], ["N", 1.0, 0.3333, 0.1217], ["Ga", 0.1667, 0.6667, 0.1626], ["Ga", 0.3333, 1.0, 0.1626], ["Ga", 0.1667, 0.1667, 0.1626], ["Ga", 0.3333, 0.5, 0.1626], ["Ga", 0.5, 0.8333, 0.1626], ["Ga", 0.5, 0.3333, 0.1626], ["Ga", 0.6667, 0.6667, 0.1626], ["Ga", 0.8333, 1.0, 0.1626], ["Ga", 0.6667, 0.1667, 0.1626], ["Ga", 0.8333, 0.5, 0.1626], ["Ga", 0.0, 0.8333, 0.1626], ["Ga", 1.0, 0.3333, 0.1626], ["N", 0.0, 0.5, 0.1759], ["N", 0.1667, 0.8333, 0.1759], ["N", 0.0, 0.0, 0.1759], ["N", 0.1667, 0.3333, 0.1759], ["N", 0.3333, 0.6667, 0.1759], ["N", 0.3333, 0.1667, 0.1759], ["N", 0.5, 0.5, 0.1759], ["N", 0.6667, 0.8333, 0.1759], ["N", 0.5, 0.0, 0.1759], ["N", 0.6667, 0.3333, 0.1759], ["N", 0.8333, 0.6667, 0.1759], ["N", 0.8333, 0.1667, 0.1759], ["Ga", 0.0, 0.5, 0.2167], ["Ga", 0.1667, 0.8333, 0.2167], ["Ga", 0.0, 0.0, 0.2167], ["Ga", 0.1667, 0.3333, 0.2167], ["Ga", 0.3333, 0.6667, 0.2167], ["Ga", 0.3333, 0.1667, 0.2167], ["Ga", 0.5, 0.5, 0.2167], ["Ga", 0.6667, 0.8333, 0.2167], ["Ga", 0.5, 0.0, 0.2167], ["Ga", 0.6667, 0.3333, 0.2167], ["Ga", 0.8333, 0.6667, 0.2167], ["Ga", 0.8333, 0.1667, 0.2167], ["N", 0.1667, 0.6667, 0.2301], ["N", 0.3333, 1.0, 0.2301], ["N", 0.1667, 0.1667, 0.2301], ["N", 0.3333, 0.5, 0.2301], ["N", 0.5, 0.8333, 0.2301], ["N", 0.5, 0.3333, 0.2301], ["N", 0.6667, 0.6667, 0.2301], ["N", 0.8333, 1.0, 0.2301], ["N", 0.6667, 0.1667, 0.2301], ["N", 0.8333, 0.5, 0.2301], ["N", 0.0, 0.8333, 0.2301], ["N", 1.0, 0.3333, 0.2301], ["H", 0.3333, 1.0, 0.2514], ["H", 0.1667, 0.1667, 0.2514], ["H", 0.3333, 0.5, 0.2514], ["H", 0.5, 0.8333, 0.2514], ["H", 0.6667, 0.6667, 0.2514], ["H", 0.6667, 0.1667, 0.2514], ["H", 0.8333, 0.5, 0.2514], ["H", 0.0, 0.8333, 0.2514], ["H", 1.0, 0.3333, 0.2514], ["O", 0.3028, 0.4232, 0.7828], ["Ga", 0.9259, 0.8702, 0.8507], ["O", 0.7469, 0.2304, 0.6764], ["O", 0.4669, 0.0251, 0.8153], ["O", 0.7574, 0.8154, 0.8706], ["Si", 0.1, 0.4175, 0.9413], ["Si", 0.6504, 0.362, 0.7445], ["O", 0.831, 0.6672, 0.6214], ["Ga", 0.3469, 0.0106, 0.6457], ["O", 0.2991, 0.8686, 0.6731], ["O", 0.659, 0.6458, 0.9175], ["Ga", 0.1557, 0.0974, 0.7193], ["Si", 0.8193, 0.9114, 0.7053], ["Ga", 0.5969, 0.5854, 0.7324], ["O", 0.4827, 0.1598, 0.6651], ["O", 0.5374, 0.8616, 0.8531], ["O", 0.3737, 0.2533, 0.8534], ["Ga", 0.1137, 0.3194, 0.7682], ["Ga", 0.31, 0.7447, 0.7613], ["Ga", 0.6873, 0.5045, 0.6409], ["O", 0.2389, 0.7548, 0.9028], ["Ga", 0.4742, 0.8084, 0.6408], ["Ga", 0.3657, 0.3329, 0.6376], ["O", 0.3193, 0.6506, 0.6246], ["O", 0.56, 0.0219, 0.9613], ["O", 0.4198, 0.4976, 0.719], ["O", 0.5321, 0.5054, 0.9635], ["O", 0.9783, 0.7304, 0.8631], ["O", 0.1, 0.5667, 0.6749], ["O", 0.0026, 0.1457, 0.7867], ["O", 0.311, 0.9107, 0.7642], ["Ga", 0.0723, 0.0192, 0.7883], ["O", 0.5898, 0.6893, 0.7631], ["O", 0.1942, 0.2199, 0.7491], ["O", 0.1701, 0.2744, 0.8851], ["O", 0.016, 0.3318, 0.8428], ["O", 0.7884, 0.2097, 0.8084], ["O", 0.2427, 0.9875, 0.8539], ["O", 0.6732, 0.935, 0.7867], ["Ga", 0.1218, 0.7427, 0.6839], ["Ga", 0.5285, 0.4096, 0.8377], ["Si", 0.6343, 0.8574, 0.757], ["Ga", 0.2047, 0.7194, 0.9401], ["O", 0.7762, 0.9645, 0.6775], ["O", 0.2662, 0.1332, 0.7969], ["O", 0.9509, 0.9685, 0.6244], ["O", 0.329, 0.1608, 0.6238], ["Ga", 0.398, 0.7484, 0.8803], ["O", 0.4577, 0.9559, 0.6237], ["O", 0.8318, 0.1387, 0.888], ["Ga", 0.7074, 0.957, 0.8702], ["Ga", 0.6189, 0.1851, 0.7977], ["O", 0.5484, 0.8664, 0.906], ["O", 0.0742, 0.4142, 0.7379], ["Ga", 0.466, 0.3265, 0.9445], ["O", 0.2369, 0.4486, 0.6806], ["O", 0.3607, 0.7415, 0.9611], ["O", 0.4612, 0.4298, 0.668], ["O", 0.6381, 0.7848, 0.962], ["Ga", 0.4191, 0.8458, 0.8239], ["O", 0.8266, 0.1551, 0.625], ["O", 0.1122, 0.6689, 0.767], ["O", 0.1615, 0.8743, 0.6237], ["Ga", 0.9835, 0.8258, 0.6369], ["O", 0.0774, 0.5391, 0.9592], ["O", 0.4887, 0.7671, 0.6757], ["Ga", 0.9977, 0.1856, 0.8636], ["Ga", 0.981, 0.4889, 0.7606], ["O", 0.6107, 0.2904, 0.9623], ["O", 0.7028, 0.3543, 0.623], ["O", 0.4225, 0.3571, 0.9113], ["O", 0.0186, 0.6935, 0.7174], ["Ga", 0.1677, 0.0121, 0.9434], ["O", 0.527, 0.5609, 0.8238], ["O", 0.5315, 0.4751, 0.6195], ["Ga", 0.4521, 0.5922, 0.7939], ["O", 0.7274, 0.5305, 0.7307], ["O", 0.0287, 0.4072, 0.7903], ["O", 0.7553, 0.9373, 0.7341], ["O", 0.5491, 0.2858, 0.8156], ["O", 0.2135, 0.359, 0.6256], ["O", 0.1724, 0.8476, 0.9597], ["O", 0.6857, 0.2039, 0.9185], ["Ga", 0.8429, 0.641, 0.6996], ["O", 0.0272, 0.9082, 0.7587], ["O", 0.222, 0.0258, 0.9086], ["Si", 0.6712, 0.1873, 0.9513], ["Ga", 0.3136, 0.4312, 0.8997], ["Ga", 0.4223, 0.0491, 0.7393], ["Ga", 0.1225, 0.8276, 0.7467], ["Ga", 0.1747, 0.8151, 0.8697], ["O", 0.8157, 0.234, 0.967], ["O", 0.6461, 0.8491, 0.623], ["O", 0.1239, 0.321, 0.963], ["O", 0.5261, 0.0346, 0.7084], ["O", 0.8067, 0.6729, 0.9633], ["O", 0.9986, 0.4458, 0.6263], ["O", 0.5279, 0.3942, 0.7588], ["Si", 0.8342, 0.2774, 0.9007], ["Ga", 0.8069, 0.9911, 0.6414], ["O", 0.2516, 0.0011, 0.7222], ["O", 0.0365, 0.0384, 0.8675], ["O", 0.0183, 0.9989, 0.9609], ["O", 0.8334, 0.0489, 0.8422], ["O", 0.4939, 0.8443, 0.7438], ["Si", 0.5929, 0.183, 0.6891], ["Ga", 0.3674, 0.1171, 0.8273], ["O", 0.7426, 0.7373, 0.7059], ["O", 0.8417, 0.4017, 0.8832], ["O", 0.2764, 0.7466, 0.8509], ["O", 0.5602, 0.1861, 0.7613], ["Ga", 0.8517, 0.5325, 0.8585], ["Ga", 0.6239, 0.6383, 0.88], ["Ga", 0.3508, 0.2881, 0.7722], ["O", 0.5934, 0.2834, 0.7139], ["O", 0.2567, 0.2321, 0.6935], ["Ga", 0.176, 0.4989, 0.646], ["O", 0.2413, 0.5116, 0.9239], ["O", 0.9684, 0.3398, 0.9212], ["O", 0.2723, 0.6995, 0.7208], ["Ga", 0.4287, 0.8412, 0.7013], ["O", 0.9866, 0.7835, 0.6723], ["O", 0.794, 0.387, 0.7599], ["Ga", 0.5298, 0.8504, 0.9426], ["Ga", 0.2261, 0.1315, 0.8782], ["Si", 0.9303, 0.357, 0.8187], ["O", 0.9306, 0.9094, 0.8136], ["Si", 0.3486, 0.3982, 0.6924], ["Ga", 0.8207, 0.3103, 0.6432], ["O", 0.6745, 0.5177, 0.8631], ["Ga", 0.1656, 0.5202, 0.7071], ["Si", 0.6667, 0.6551, 0.9496], ["O", 0.3257, 0.1726, 0.9627], ["O", 0.7684, 0.5064, 0.6726], ["Ga", 0.8358, 0.0386, 0.805], ["O", 0.887, 0.4736, 0.8259], ["O", 0.3817, 0.7151, 0.7955], ["O", 0.4347, 0.5957, 0.8807], ["O", 0.9844, 0.9922, 0.7057]]}, "definitions": "The barrier for holes is the channel's valence edge less the insulator's, and that for electrons is the insulator's conduction edge less the channel's. By our own rule, the glass's valence edge passes over one filled level for every 20 anions, which in oxides usually puts it 0.2 to 0.7 eV under the highest, and with nitrogen can put it further. Its conduction edge passes over up to as many empty levels that are spread over fewer than ten atoms.", "run_times": ["r²SCAN and HSE06 on the channel's crystal (4 atoms): 11 s on 16 vCPUs (Intel Xeon).", "melt, quench and vibrations of the glass with PET-MAD, 6 runs (117 atoms): 2,373 to 4,207 s each on 4 vCPUs (AMD EPYC).", "r²SCAN relaxation of the glass in the DFT code, 6 runs (117 atoms): 227 to 546 s each on 16 vCPUs (AMD EPYC, Intel Xeon).", "levels of the glass in the DFT code, once with HSE06 and twice with dielectric-dependent PBE0, 6 runs (117 atoms): 322 to 567 s each on 16 vCPUs (AMD EPYC).", "melt and quench of the insulator on the channel with PET-MAD, 10 runs (307 atoms): 1,453 to 2,042 s each on 16 vCPUs (AMD EPYC).", "r²SCAN relaxation of the stack in the DFT code, 10 runs (397 atoms): 385 to 1,086 s each on 16 vCPUs (AMD EPYC, Intel Xeon)."]}